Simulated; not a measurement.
{"formula": "AgNiCo3O8", "space_group": "C2/m", "property": "orbital make-up of the electronic states", "method": {"name": "r²SCAN+U (U = 2.4 eV on Ni and 2.3 eV on Co), with Löwdin's projections of the states", "program": "our DFT code", "known_error": "In our tests on eleven compounds of Cr to Ni, VASP's U, which acts on other orbitals than our DFT code's, gave the d states 1 to 9 points more of the valence edge, in one made the lowest empty state another band's, and moved the d states' centre up by up to 0.4 eV and the anion's p down by up to 0.6 in the five where those were compared, while another choice of orbitals often changes a share by 10 to 60% of itself."}, "notes": ["Our DFT code projects the states on free atoms' orbitals, made orthogonal by Löwdin's method, and our own script averages over energy, so counts and shares are approximate.", "A shell's centre is the mean energy of the middle 80% of its filled states, over all its element's atoms, and its marks are the means around their 10% and 90% points. Its count includes its share of the bonds, so a formally empty shell has one too.", "What a shell has below the lowest energy that is counted, as in the 2s bands of N, O and F, is left out, so its count can be short.", "Energies are from the valence-band top, and states are counted down to −12 eV. A shell may have gaps between its marks, so its centre is a mean and needn't be a level. Weight in a distant band can pull a mark far out, and the centre too.", "The U lowers the filled states of the shell that it acts on and raises the empty ones, so these figures depend on its size.", "The shares of the highest filled and the lowest empty state are means over any states that are degenerate with them. Those within 0.3 eV can differ, since a flatter band nearby can outweigh that state.", "The rest of the states lies in shells that aren't named, such as most elements' outer s, or in no orbital, as between the atoms. Most metals' empty p shells aren't projected on, so their neighbours' counts and shares take in part of that weight.", "The remaining notes are on the crystal's structure and ground state.", "In our tests on oxides, the gap in r²SCAN with a U missed measured ones by 0.5 eV on average, and was about as often too wide as too narrow.", "r²SCAN+U can choose the wrong magnetic order, or give one to a crystal that really has none.", "With a U, an order of the d orbitals can distort a crystal far more than it really does."], "caution": "The crystal's structure or ground state is in some doubt; see the notes after the results.", "structure": {"cell": {"a": 9.817, "b": 5.621, "c": 5.834, "beta": 112.4}, "sites": [["Ag", "2a", 0, 0, 0], ["Ni", "2d", 0, 0.5, 0.5], ["Co", "2c", 0, 0, 0.5], ["Co", "4f", 0.25, 0.25, 0.5], ["O", "4i", 0.207, 0, 0.6735], ["O", "4i", 0.2951, 0, 0.3291], ["O", "8j", 0.0451, 0.2398, 0.3141]], "relaxed_in": "r²SCAN+U (U = 2.4 eV on Ni and 2.3 eV on Co)", "starting_structure": "a calculated one, made by putting other elements into a structure from the Materials Project or the Crystallography Open Database and relaxing it with the learned potential PET-OMat"}, "values": {"filled_shells": {"Ag 4d": {"electrons_per_atom": 9.5, "centre_eV": -2.94, "lower_mark_eV": -5.3, "upper_mark_eV": -1.4}, "Ni 3d": {"electrons_per_atom": 8.1, "centre_eV": -3.61, "lower_mark_eV": -6.2, "upper_mark_eV": -1.5}, "Co 3d": {"electrons_per_atom": 7.0, "centre_eV": -3.55, "lower_mark_eV": -6.4, "upper_mark_eV": -1.1}, "O 2p": {"electrons_per_atom": 4.9, "centre_eV": -3.77, "lower_mark_eV": -6.4, "upper_mark_eV": -1.3}}, "shares_within_0.3_eV_of_the_valence_band_top_percent": {"O 2p": 42, "Ag 4d": 34, "Co 3d": 12, "Ni 3d": 7, "the rest": 5}, "shares_within_0.3_eV_of_the_conduction_band_bottom_percent": {"O 2p": 49, "Ag 4d": 25, "Ni 3d": 12, "Co 3d": 8, "the rest": 5}, "shares_of_the_highest_filled_state_percent": {"O 2p": 50, "Ag 4d": 47, "the rest": 4}, "shares_of_the_lowest_empty_state_percent": {"O 2p": 45, "Ni 3d": 34, "Co 3d": 12, "Ag 4d": 1, "the rest": 8}}, "ground_state": {"method": "r²SCAN+U", "program": "our DFT code", "energy_above_hull_meV_per_atom": 108, "magnetic_order": "antiferromagnetic"}, "notes_on_the_results": {"notes": ["The remaining notes are on the crystal's structure and ground state.", "The crystal's relaxation began in space group R-3m with 13 atoms in the primitive cell, and didn't keep that symmetry.", "The electrons with a U may settle in several states, and this is the lowest that a search found in this cell."]}, "run_times": {"this_property": ["Our DFT code, r²SCAN+U single point with density of states (26 atoms, 8×8×8 k-mesh, 12×12×12 k-mesh for the density of states, spin-polarised): 11 min on 16 vCPUs (AMD EPYC)."]}}